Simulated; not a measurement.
{"formula": "Pd", "space_group": "Fm-3m", "property": "vacancy", "of": {"defect": "Pd vacancy", "charge": 0}, "method": {"name": "r²SCAN supercell, relaxed in a fixed cell", "program": "dft", "known_error": "In 25 pure metals the vacancy's energy was 0.3 eV from the measured one on average and up to 1.1 eV off; no alloy or metallic compound was checked, and of magnetic compounds only two oxides, whose O vacancies were 0.3 and 0.9 eV too high."}, "notes": ["It is in a ferromagnetic supercell of 48 atoms that repeats every 9.6 Å."], "caution": "The crystal's structure or ground state is in some doubt; see the notes after the results.", "values": {"formation_energy_with_its_atom_put_in_its_element_eV": 1.24, "the_same_with_no_atom_moved_eV": 1.35, "element_as": "fcc Pd (space group Fm-3m, ferromagnetic in r²SCAN, unlike the real metal; the moments lower it by about 10 meV per atom)", "change_of_net_moment_muB": -0.4}, "measured": ["The measured formation enthalpy of a vacancy is 1.85 eV, by positron annihilation (quoted from Kraftmakher's compilation).", "Measured on Pd (fcc, Fm-3m): vacancy formation energy 1.85 eV."], "structure": {"cell": {"a": 3.912}, "sites": [["Pd", "4a", 0, 0, 0]], "relaxed_in": "r²SCAN", "starting_structure": "a measured one from the Crystallography Open Database"}, "ground_state": {"method": "r²SCAN", "program": "dft", "energy_above_hull_meV_per_atom": 0, "magnetic_order": "ferromagnetic"}, "notes_on_the_results": {"notes": ["Relaxing moves the nearest atoms: 12 Pd by 0.05 Å inwards on average.", "A learned potential (PET-OMat) gave DFT its first guess, and found no other low minimum by pushing the atoms around this vacancy.", "The remaining notes are on the crystal's structure and ground state.", "Learned potentials relaxed some other structures of this formula and put them higher, and DFT didn't calculate them, so one may still be lower.", "DFT often gives a metal weak moments that the real one lacks, so this one's may not be real."]}, "run_times": {"this_property": ["The learned potential PET-OMat, relaxations of a supercell with a vacancy (47 atoms, 1 defect position): 23 s on 16 vCPUs (AMD EPYC).", "r²SCAN relaxation in a fixed cell, 2 runs (3×3×3 k-mesh, spin-polarised, 3 steps): 4.8 min (48 atoms) and 10 min (47 atoms) on 16 vCPUs.", "r²SCAN single point, 2 runs (1 atom, spin-polarised): 14 s (1,296 k-points) and 2.0 min (10,368 k-points) on 4 vCPUs (Intel Xeon).", "r²SCAN single point (47 atoms, 3×3×3 k-mesh, spin-polarised): 2.6 min on 16 vCPUs (Intel Xeon).", "r²SCAN single point (47 atoms, 6×6×6 k-mesh, spin-polarised): 22 min on 32 vCPUs (Intel Xeon).", "Together these used 17 vCPU-hours.", "Its runs, timed or not, include those on the perfect crystal, but not any shared ones behind its element's energy."]}}